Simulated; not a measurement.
{"step": "a step that breaks Si99–Si100, Hf141–F238 and O192–H239 and forms Si100–F238, Si100–H239 and O123–Hf211, which the search gave in place of Si• + HF → Si–F + H", "site": "a dangling bond on Si, backed by three Si", "place": "0.6 Å into the Si from interface 1, the upper (001) face of Si under HfO₂", "stack": "HfO₂ on Si(001)", "model": "The clean cell has 237 atoms and is 10.9 × 10.9 Å in the plane. It repeats 17 Å of Si and 14 Å of amorphous HfO₂, with no vacuum. The cell is a periodic stack of 17 Å of Si(001), at its own r²SCAN lattice in the plane, and 14 Å of amorphous HfO₂, of about 10.0 g/cm³. The channel's two faces have 24 Si–O and 4 Si–H bonds, and 2 Si–Si between their own atoms. The film has just enough oxygen to close every shell. The learned potentials NEP89 and PET-MAD melted the film and cooled it over about 160 ps, with restraints that kept the faces' chosen bonds, the layers and a small dipole, and kept it from crystallising. It was chosen from several such quenches for a clean gap and a weak field in the channel, in r²SCAN. r²SCAN made and undid 24 defects in it, to let it settle, and relaxed its atoms and its period. A real interface has many local structures, and this is only one model.", "method": "Plane-wave PAW DFT in our DFT code, with waves that fade out about a cutoff of 510 eV and end at 561, the one k-point (¼, ¼, ¼) and 0.01 eV of Gaussian smearing. A model of springs sketched routes for this step, with its possible partners and the sides from which they meet. PET-MAD and another learned potential followed those, and proposed 6 routes. The meta-GGA r²SCAN took a single point at each one's top, and relaxed the ends of each, with all atoms free in a fixed lattice. It ran a climbing-image nudged elastic band of five inner images on 2 of them, and the one with about the lowest top is given, with a preference for the named bonds and for low ends. That path dipped under an end, so it was run again from the dip. The screened hybrid HSE06 then relaxed that route's ends and band again. The values in the double range-separated hybrid HISS and the long-range corrected hybrid LC-ωPBE are single points on HSE06's structures. The values in r²SCAN+rVV10 and the GGA RPBE are single points on r²SCAN's structures. The periodic images of each stage's fitted dipole are removed by this study's own model of layered dielectrics. Every functional's start, top and end were solved with a search for lower electronic states. This is one step at one site of one model, and another mechanism can be lower. The energies have no vibrations, tunnelling or temperature.", "known_errors": "Against 10 measured activation energies of H₂'s reaction with dangling bonds and of the H's loss, with zero-point terms, HSE06 was 0.35 eV off on average (16% of their size). That missed our marks, but beat predicting no change between like cases. The others' mean misses were: HISS 0.36 eV (17%), r²SCAN 0.39 eV (18%). At the Si and Ge of a channel, its barriers counted from H₂ in the gas were on average 0.33 eV too low (21%), and its energies to free an H atom 0.48 eV too high (18%). Some of the measured barriers count from H₂ dissolved in the oxide, which could move that first error by 0.1 eV (6%) either way. Those are all in Si, SiGe, SiC or SiO₂, and no other material's, passivant's or step's energy was checked. In 162 cases drawn at random, a wider search from another seed found a top over 0.1 eV lower in r²SCAN for 11, by up to 1.05 eV (65% of its barrier). In 124 cases, VASP's r²SCAN barrier on the same structures differed by 0.01 eV on average (0.9%). A site alone was relaxed once from the clean stack's structure, with no search for lower forms. ", "notes": ["The path was begun for the named step, so a more direct one between these ends can be much lower.", "In HSE06 and r²SCAN the step between the relaxed ends differs from its name, as Si99–Si100 also breaks and F238–H239 is parted at both ends.", "In HSE06 and r²SCAN the H that is given off ends bonded to Si100, and not as a free atom.", "In HSE06 and r²SCAN the program warned that an end may lie above its minimum, which would make the barrier from it too low.", "In HSE06 the path passes a well of at least 0.51 eV, so it is more than one step, and only one of its tops was climbed.", "In HSE06 the path dips at least 0.11 eV under its end on that side of the top, so the barrier from that dip is higher.", "In r²SCAN the path passes a well of at least 0.29 eV, so it is more than one step, and only one of its tops was climbed.", "In r²SCAN the path dips at least 0.29 eV under its end on that side of the top, so the barrier from that dip is higher.", "The two paths differ in whether O123–Hf211 changes, so some of the functionals' spread may come from that.", "In HSE06, HISS and LC-ωPBE the top has a hole in the stack's own bands, or on atoms further from the site. Its energy then may depend on this thin cell, so no barrier or reaction energy uses it."], "conventions": "The reaction energy is the end's less the start's. Each is this route's own local minimum, with the reactants or the products side by side, and their lowest form can lie well under it. Atoms keep their numbers in the clean stack, but for added ones and the site's own H, which follow those, and z runs across the layers. Each near atom is given in one periodic image, so a bond may cross the cell's edge. An IAO charge is an atom's charge in our DFT code's intrinsic atomic orbitals.", "bonds_in_HSE06": {"broken": ["Si99–Si100", "Hf141–F238", "O192–H239"], "formed": ["Si100–F238", "Si100–H239", "O123–Hf211"]}, "reaction_energy_eV": {"HSE06": -0.04, "HISS": -0.09, "LC-ωPBE": -0.12, "r²SCAN": -0.11, "r²SCAN+rVV10": -0.1, "RPBE": -0.02}, "eV over the neutral dangling bond alone and HF in the gas": {"start": {"HSE06": -0.71, "HISS": -0.83, "LC-ωPBE": -0.82, "r²SCAN": -0.96, "RPBE": -0.21}, "end": {"HSE06": -0.75, "HISS": -0.93, "LC-ωPBE": -0.93, "r²SCAN": -1.07, "r²SCAN+rVV10": -1.23, "RPBE": -0.24}}, "eV over the neutral passivated site alone and a free H atom": {"start": {"HSE06": -1.33, "HISS": -1.34, "LC-ωPBE": -1.26, "r²SCAN+rVV10": -1.59, "RPBE": -1.16}, "top": {"r²SCAN": -0.1}, "end": {"HISS": -1.44, "LC-ωPBE": -1.38, "r²SCAN": -1.61, "r²SCAN+rVV10": -1.7, "RPBE": -1.19}}, "reaction_energy_between_the_separated_parts_eV": {"HSE06": 0.62, "HISS": 0.51, "r²SCAN": 0.54, "r²SCAN+rVV10": 0.46, "RPBE": 0.95}, "agreement_of_the_functionals": {"all_give_the_reaction_energy_one_sign": true}, "paths": {"HSE06": {"distance_along_it_angstrom": [0.0, 1.78, 2.43, 3.88, 5.09, 6.69, 7.88], "uncorrected_energy_eV": [0.0, 0.29, 0.14, 0.59, -0.15, 0.36, -0.03], "lengths_angstrom": {"Si99–Si100": [2.4, 2.4, 2.39, 2.41, 2.4, 2.47, 3.14], "Si100–F238": [3.88, 2.38, 2.96, 3.7, 3.56, 2.14, 1.69], "Si100–H239": [2.39, 2.41, 2.39, 1.79, 1.47, 1.48, 1.48], "O123–Hf211": [2.95, 2.74, 2.75, 3.07, 2.94, 3.04, 2.52], "Hf141–F238": [2.43, 3.78, 3.42, 2.44, 2.78, 3.87, 3.99], "O192–H239": [0.98, 0.98, 0.98, 1.26, 2.26, 2.49, 2.8], "F238–H239": [3.64, 2.28, 2.77, 3.39, 2.95, 2.34, 2.41]}}, "r²SCAN": {"distance_along_it_angstrom": [0.0, 2.63, 4.33, 6.09, 7.57, 9.24, 10.96], "uncorrected_energy_eV": [0.0, 0.3, 0.16, 1.09, -0.39, -0.1], "lengths_angstrom": {"Si99–Si100": [2.4, 2.4, 2.39, 2.35, 2.39, 2.41, 3.13], "Si100–F238": [3.86, 1.7, 2.91, 2.71, 2.93, 3.45, 1.7], "Si100–H239": [2.36, 2.67, 2.37, 2.31, 1.88, 1.47, 1.48], "Hf141–F238": [2.42, 4.27, 3.43, 3.82, 3.36, 2.93, 3.98], "O192–H239": [0.99, 0.97, 0.99, 1.82, 2.92, 2.29, 2.76], "F238–H239": [3.64, 1.76, 2.76, 0.98, 1.08, 2.9, 2.41]}}}, "hydrogen's_vibrations_in_r²SCAN": {"moving_atoms_with_all_others_held": ["H239"], "harmonic_modes_per_cm": {"start": [722, 878, 3155], "top": [499, 658, 2803], "end": [570, 784, 2151]}, "note": "The top's unstable mode needs atoms that are held here, so it isn't among these, and the top's zero-point term keeps a mode too many.", "zero_point_energy_to_add_eV": {"barrier": {"H": -0.049, "D": -0.035}, "reverse_barrier": {"H": 0.028, "D": 0.02}, "reaction_energy": {"H": -0.078, "D": -0.055}}}, "rates": {"about": "Estimates as (kT/h) exp(−barrier/kT), with any zero-point term above, and with no entropy or tunnelling. They are for atoms that already lie as at that end, so the supply of a reactant isn't in them. A barrier under 0.15 eV has none, nor has a path with no top between its ends, or an end that is held or that lies over a dip. The isotope ratio is from the harmonic partition functions of the modes above. An error of 0.1 eV is a factor of 18 at 125 °C, and of 6 at 400 °C.", "forward at 125 °C": {"spread_in_decades": 0.8}, "forward at 400 °C": {"spread_in_decades": 0.4, "rate_over_that_with_D_for_every_moving_H": 1.2}}, "electrons_in_HSE06": {"start": {"iao_charges": {"F238": -0.55, "H239": 0.35, "Si100": -0.12}, "hirshfeld_spins": {"Si100": 0.49}, "localised orbitals over the valence edge of Si": [{"eV": -0.49, "spin": "up", "filling": 1.0, "largest_shares": {"Si100": 0.22, "H239": 0.07, "Si92": 0.05, "Si84": 0.04}}, {"eV": 0.88, "spin": "down", "filling": 0.0, "largest_shares": {"Si100": 0.33, "H239": 0.11, "Si99": 0.05}}]}, "top": {"iao_charges": {"F238": -0.56, "Si100": -0.22}, "hirshfeld_spins": {"Si95": 0.04, "Si104": 0.04, "Si90": 0.03, "Si96": 0.03}}, "end": {"iao_charges": {"F238": -0.52, "H239": -0.09, "Si100": 0.58}, "hirshfeld_spins": {"Si99": 0.39, "Si100": 0.12, "Si96": 0.06}}}, "ends_in_HSE06": {"start": [{"atom": "F238", "bonds_angstrom": {"Hf224": 2.084, "Hf141": 2.43}, "bond_angles_degrees": [92.0]}, {"atom": "H239", "bonds_angstrom": {"O192": 0.98}}, {"atom": "Si100", "bonds_angstrom": {"Si91": 2.326, "Si92": 2.351, "Si99": 2.398}, "bond_angles_degrees": [110.6, 111.3, 113.4]}], "end": [{"atom": "F238", "bonds_angstrom": {"Si100": 1.691, "Hf224": 2.331}, "bond_angles_degrees": [135.9]}, {"atom": "H239", "bonds_angstrom": {"Si100": 1.483}}, {"atom": "Si100", "bonds_angstrom": {"H239": 1.483, "F238": 1.691, "Si91": 2.323, "Si92": 2.377}, "bond_angles_degrees": [90.5, 98.5, 110.4, 113.9, 117.0, 120.7]}]}, "near_atoms_in_HSE06_angstrom": {"start": {"H239": [0.22], "O192": [0.72, 0.07, 0.99], "Si100": [-0.95, -1.89], "Hf224": [0.57, 2.37, 1.16], "Hf182": [0.22, -1.26, 2.78], "O112": [2.11, 2.09, -0.48], "Hf154": [3.03, 0.3, 0.56], "O164": [2.37, 1.26], "Si92": [1.02, -1.02, -2.85], "O114": [2.76, -1.94, 0.07], "F238": [3.36, -0.46], "O210": [-1.54, 3.2], "Si99": [-2.63, -1.89, -1.72], "Si91": [-1.8, 1.68, -2.99], "O110": [-3.0, -2.32, -0.21], "O157": [-3.81, 0.94, 1.92], "Si101": [2.6, 3.11, -1.69], "O226": [1.34, 1.58], "O108": [-3.27, 3.56, -0.43], "Hf141": [-1.92, 4.45, 0.95], "Si84": [-0.31, -2.34, -4.34], "Si98": [-0.05, -4.72, -1.47], "O109": [-0.62, -5.1, 0.02], "Si82": [-0.38, 3.13, -4.21], "Si90": [0.99, 4.46, -2.79], "Si83": [-3.12, 0.41, -4.47], "Hf211": [0.06, 2.1, 10.24], "O123": [1.66, 3.3, 12.41]}, "top, those over 0.1 Å from the start": {"H239": [0.0, 0.0, 0.0], "Si100": [-0.84, -0.13, -1.58], "Si99": [-2.55, -1.83, -1.69], "Si91": [-1.75, 1.6, -2.9]}, "end, those over 0.1 Å from the start": {"H239": [-1.34, -0.29, -0.45], "O192": [0.94, 0.11, 1.12], "Si100": [-0.71, 0.3, -1.65], "Hf224": [0.7, 2.22, 1.23], "Hf182": [0.37, -1.16, 2.7], "O112": [2.32, 2.2, -0.34], "O164": [-1.33, 2.55, 1.18], "Si92": [0.95, -1.0, -2.75], "F238": [-0.01, 1.66, -0.92], "O210": [-1.45, -0.13, 3.16], "Si99": [-2.77, -2.07, -1.79], "Si91": [-1.93, 1.67, -3.07], "O110": [-3.05, -2.4, -0.25], "Si101": [2.68, 3.13, -1.64], "Hf141": [-1.98, 4.52, 1.04], "Si98": [-0.04, -4.82, -1.53], "O109": [-0.62, -5.45, -0.15], "Si83": [-3.2, 0.36, -4.51], "Hf211": [0.16, 2.15, 10.36], "O123": [3.13, 12.26]}}, "other_routes_in_r²SCAN": ["Its top lies 0.60 eV over the given one's, and in it F238–H239 doesn't change as named."], "run_times": ["r²SCAN relaxation in our DFT code (237 atoms): 120 s on 16 vCPUs (AMD EPYC).", "r²SCAN single point with a search for lower states in our DFT code, 3 runs (236 to 237 atoms): 216 to 675 s each on 16 vCPUs (AMD EPYC).", "sketches of the reaction's routes from a model of springs: 3 s on 2 vCPUs (Intel Xeon).", "searches for saddles and their ends with a learned potential, and not DFT (238 atoms): 101 s on one shared H100.", "r²SCAN single point in our DFT code, 6 runs (238 atoms): 136 to 234 s each on 16 vCPUs (AMD EPYC, Intel Xeon, Intel Xeon 6975P-C).", "r²SCAN relaxation of a reaction's end in our DFT code, 14 runs (236 to 238 atoms): 175 to 2,488 s each on 16 vCPUs (AMD EPYC, AMD EPYC 9R45, Intel Xeon, Intel Xeon 6975P-C).", "search of the reaction's routes with the learned potential PET-MAD (238 atoms): 599 s on 16 vCPUs (Intel Xeon).", "r²SCAN elastic band in our DFT code, 2 runs (238 atoms): 182 to 238 s each on one H100.", "r²SCAN relaxation of a reaction's end in our DFT code, 2 runs (237 to 238 atoms): 12 to 18 s each on one H100.", "r²SCAN elastic band in our DFT code (238 atoms): 3,074 s on 32 vCPUs (AMD EPYC).", "r²SCAN single point with a search for lower states in our DFT code, 3 runs (238 atoms): 16 s each on one H100.", "HSE06 relaxation in our DFT code (237 atoms): 712 s on 16 vCPUs (AMD EPYC).", "HSE06 single point with a search for lower states in our DFT code (237 atoms): 1,194 s on 32 vCPUs (AMD EPYC).", "HSE06 relaxation of a reaction's end in our DFT code, 3 runs (237 to 238 atoms): 20 to 42 s each on one H100.", "HSE06 elastic band in our DFT code (238 atoms): 869 s on one H100.", "HSE06 single point with a search for lower states in our DFT code, 4 runs (237 to 238 atoms): 55 to 73 s each on one H100.", "HSE06 relaxation of a reaction's end in our DFT code (236 atoms): 35 s on one H200.", "HSE06 single point with a search for lower states in our DFT code (236 atoms): 48 s on one H200.", "HISS single point with a search for lower states in our DFT code, 4 runs (237 to 238 atoms): 68 to 90 s each on one H100.", "HISS single point with a search for lower states in our DFT code (237 atoms): 1,365 s on 32 vCPUs (AMD EPYC).", "HISS single point with a search for lower states in our DFT code (236 atoms): 64 s on one H200.", "RPBE single point with a search for lower states in our DFT code, 2 runs (238 atoms): 14 to 15 s each on one H100.", "RPBE single point with a search for lower states in our DFT code, 4 runs (236 to 238 atoms): 164 to 907 s each on 16 vCPUs (AMD EPYC, Intel Xeon).", "r²SCAN+rVV10 single point with a search for lower states in our DFT code, 4 runs (236 to 238 atoms): 256 to 772 s each on 16 vCPUs (AMD EPYC, Intel Xeon).", "r²SCAN+rVV10 single point with a search for lower states in our DFT code, 2 runs (238 atoms): 16 to 18 s each on one H100.", "LC-ωPBE single point with a search for lower states in our DFT code, 4 runs (237 to 238 atoms): 125 to 261 s each on one H100.", "LC-ωPBE single point with a search for lower states in our DFT code, 2 runs (236 to 237 atoms): 123 to 148 s each on one H200.", "r²SCAN displacements of hydrogen in our DFT code, 3 runs (238 atoms): 656 to 2,462 s each on 16 vCPUs (AMD EPYC 9755, Intel Xeon, Intel Xeon 6975P-C)."]}